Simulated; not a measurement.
{"formula": "Ba2SrTi2O7", "space_group": "I4/mmm", "property": "electric field gradients and quadrupole couplings", "method": {"name": "r²SCAN", "program": "dft", "known_error": "In our tests on 74 crystals, 83 quadrupole couplings of various elements lay typically 10% from the measured ones, and within 25% four times in five, though small ones can be far off."}, "notes": ["The gradients are for atoms at rest. Vzz is the tensor's principal value of largest size. A coupling is the size of eQVzz/h, for the isotope's tabulated quadrupole moment Q (Stone, IAEA, INDC(NDS)-0833, 2021). A site's number counts its element's sites in the structure's order.", "The remaining notes are on the crystal's structure and ground state.", "The gap in r²SCAN is typically 20 to 30% too narrow, by our tests."], "values": {"sites": {"Ba": {"Vzz_1e21_V_per_m2": 0.033, "asymmetry": 0.0, "isotope": "137Ba", "quadrupole_coupling_size_MHz": 0.187, "highest_NQR_line_MHz": 0.094}, "Sr": {"Vzz_1e21_V_per_m2": 0.58, "asymmetry": 0.0, "isotope": "87Sr", "quadrupole_coupling_size_MHz": 4.29, "highest_NQR_line_MHz": 0.714}, "Ti": {"Vzz_1e21_V_per_m2": -2.48, "asymmetry": 0.0, "Vzz_axis": "along c (towards a neighbouring O)", "isotope": "49Ti", "quadrupole_coupling_size_MHz": 14.8, "highest_NQR_line_MHz": 3.18}, "O1": {"Vzz_1e21_V_per_m2": 1.32, "asymmetry": 0.0, "isotope": "17O", "quadrupole_coupling_size_MHz": 0.818, "highest_NQR_line_MHz": 0.245}, "O2": {"Vzz_1e21_V_per_m2": 0.5, "asymmetry": 0.0, "isotope": "17O", "quadrupole_coupling_size_MHz": 0.308, "highest_NQR_line_MHz": 0.092}, "O3": {"Vzz_1e21_V_per_m2": 2.09, "asymmetry": 0.5, "isotope": "17O", "quadrupole_coupling_size_MHz": 1.29, "highest_NQR_line_MHz": 0.372}}}, "structure": {"cell": {"a": 3.965, "c": 21.178}, "sites": [["Ba", "4e", 0, 0, 0.1826], ["Sr", "2a", 0, 0, 0], ["Ti", "4e", 0, 0, 0.4075], ["O", "2b", 0, 0, 0.5], ["O", "4e", 0, 0, 0.3149], ["O", "8g", 0, 0.5, 0.0908]], "relaxed_in": "r²SCAN", "starting_structure": "a calculated one, made by putting other elements into a structure from the Materials Project or the Crystallography Open Database and relaxing it with the learned potential PET-OMat"}, "ground_state": {"method": "r²SCAN", "program": "dft", "energy_above_hull_meV_per_atom": 10, "magnetic_order": "none"}, "run_times": {"this_property": ["r²SCAN single point with electric field gradients (12 atoms, 256 k-points): 13 s on 4 vCPUs (AMD EPYC)."]}}